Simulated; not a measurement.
{"formula": "Zr2Co3Ge", "space_group": "P6_3/mmc", "property": "a calculation that gave no result", "of": {"calculation": "magnetocrystalline anisotropy", "settings": {"functional": "r2SCAN", "self-consistent": false}}, "method": {"name": "magnetocrystalline anisotropy, for the crystal as relaxed in r²SCAN", "program": "dft"}, "notes": ["The remaining notes are on the crystal's structure and ground state.", "r²SCAN puts the magnetic metals Cr, Fe and Co too low in energy beside many of their compounds, so one that has been made can seem unstable, most of all where that element is among its competing phases."], "caution": "The crystal's structure or ground state is in some doubt; see the notes after the results.", "structure": {"cell": {"a": 5.037, "c": 7.701}, "sites": [["Zr", "4f", "1/3", "2/3", 0.0624], ["Co", "6h", 0.8288, 0.6576, 0.25], ["Ge", "2a", 0, 0, 0]], "relaxed_in": "r²SCAN", "starting_structure": "a calculated one from the Open Quantum Materials Database"}, "ground_state": {"method": "r²SCAN", "program": "dft", "energy_above_hull_meV_per_atom": 95, "magnetic_order": "antiferromagnetic", "kind_of_order_is_decided_in_this_method": false}, "notes_on_the_results": {"notes": ["The anisotropy is not settled, since spin–orbit coupling cants the spins or mixes the levels too strongly for second variation to hold. Second variation gives K = 121.51 MJ/m³, which isn't given as a value. Spin–orbit coupling is added to the collinear state by second variation. In r²SCAN the spin moments within atomic spheres are Co ±0.78 and ±0.52 μB. The finest k-mesh has 1,024 points, with 185 empty bands and a smearing of 0.1 eV.", "The remaining notes are on the crystal's structure and ground state.", "The magnetic order is undecided, since the lowest states are too close to rank with confidence. DFT often gives a metal weak moments that the real one lacks, so this one's may not be real."]}, "run_times": {"this_calculation": ["r²SCAN single point with force-theorem magnetic anisotropy, 2 runs (24 atoms, 128 k-points, spin-polarised): 2.8 min and 6.9 min (1,024-point k-mesh for the non-self-consistent bands) on 16 vCPUs (AMD EPYC).", "pymatgen, Ewald sums of magnetic dipoles: 1 s on 4 vCPUs (Intel Xeon).", "Together these used 2.6 vCPU-hours."]}}